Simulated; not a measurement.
{"formula": "In(IO3)2(OH)·H2O", "space_group": "P-1", "property": "spin–orbit splittings at the band edges", "method": {"name": "r²SCAN with spin–orbit coupling", "program": "dft", "known_error": "In our tests on 11 semiconductors with no atom heavier than tellurium, r²SCAN's split-off energies were typically 5% under the measured ones (in Carrier and Wei, arXiv:cond-mat/0403409), while its gaps are usually too narrow, and its spin splittings have had only one test against measurement (Sakano et al., arXiv:1205.3005)."}, "notes": ["The bands, and so the gap, were made self-consistent with spin–orbit coupling, with no atom moved.", "The crystal has an inversion, which with time reversal keeps every level twofold, so no band's spins are split.", "Coordinates of k are in the reciprocal axes of the conventional cell.", "The remaining notes are on the crystal's structure and ground state.", "The gap in r²SCAN+rVV10 is typically 20 to 30% too narrow, by our tests."], "values": {"r²SCAN_gap_without_the_coupling_eV": 4.06, "r²SCAN_gap_with_the_coupling_eV": 4.01, "valence_top_at": "zone-boundary point k = (0, 0.5, 0)", "conduction_bottom_at": "near k = (−0.2, 0.14, 0.48)", "valence_spin_splitting_meV": 0, "valence_spin_splitting_coefficient_α_eV_Å": 0, "conduction_spin_splitting_meV": 0, "conduction_spin_splitting_coefficient_α_eV_Å": 0}, "structure": {"cell": {"a": 6.632, "b": 7.277, "c": 7.666, "alpha": 101.12, "beta": 92.41, "gamma": 105.11}, "sites": [["In", "1a", 0, 0, 0], ["In", "1b", 0, 0, 0.5], ["H", "2i", 0.0243, 0.2523, 0.2977], ["H", "2i", 0.1867, 0.5438, 0.4493], ["H", "2i", 0.2384, 0.517, 0.2555], ["I", "2i", 0.2812, 0.4415, 0.8358], ["I", "2i", 0.4831, 0.0229, 0.2629], ["O", "2i", 0.0431, 0.8911, 0.7302], ["O", "2i", 0.1215, 0.4906, 0.3284], ["O", "2i", 0.1207, 0.2952, 0.9725], ["O", "2i", 0.1949, 0.2877, 0.6155], ["O", "2i", 0.2917, 0.9362, 0.4164], ["O", "2i", 0.3028, 0.9594, 0.059], ["O", "2i", 0.4751, 0.6293, 0.1431], ["O", "2i", 0.4805, 0.7188, 0.6771]], "relaxed_in": "r²SCAN+rVV10", "starting_structure": "a measured one from the Crystallography Open Database"}, "ground_state": {"method": "r²SCAN+rVV10", "program": "dft", "energy_above_hull_meV_per_atom": 6, "magnetic_order": "none"}, "notes_on_the_results": {"notes": ["Without the coupling, neither edge is a threefold level that lies clear of the other bands, so no split-off energy is given."]}, "run_times": {"this_property": ["r²SCAN single point, 2 runs (28 atoms): 10 s (36 k-points) and 17 s (120 k-points) on 16 vCPUs (AMD EPYC).", "r²SCAN single point with band energies, 2 runs (28 atoms, 36 k-points): 11 s (bands at 39 k-points) and 20 s (bands at 117 k-points) on 16 vCPUs (AMD EPYC).", "r²SCAN+SOC single point with band energies (28 atoms, 36 k-points, with a search for the band edges over many further k-points): 29 s on 16 vCPUs (AMD EPYC).", "Together these used 23 vCPU-minutes."]}}